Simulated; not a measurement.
{"property": "formation energy and charge levels of a defect in a 2D semiconductor or insulator", "host": "monolayer WSe₂ (2H)", "formula": "WSe2", "defect": "Al on a site of W", "symbol": "Al_W", "series": ["Atoms on a site of W, in monolayer WSe₂, with what is put in changing", "Monolayers with Al on the site of a cation, with the host changing"], "method": "Plane-wave PAW DFT in our DFT code, on a free-standing monolayer that repeats only in its plane, with no symmetry and no vibrations. r²SCAN+rVV10 made 69 rough relaxations in a cell of 48 sites at one k-point, from different sites, remade bonds, random moves and net spins, and from the lowest neutral shapes among 120 relaxations in the learned potential PET-MAD and in another. r²SCAN+rVV10 relaxed the lowest few at each charge in the main cell of 108 sites at Γ, and HSE06, which has no dispersion here, relaxed the lowest few of those, and each charge's shape at the next. r²SCAN+rVV10 also tried HSE06's lowest. rev-vdW-DF2 relaxed only r²SCAN+rVV10's lowest, or failing that HSE06's. Each of these three functionals has its own lattice, which is held. Forces were brought under 0.025 eV/Å. The charges from −2 to +2 were tried. The screened hybrid is a single point on HSE06's structure. It is r²SCAN with a share of exact exchange that follows the sheet's calculated screening, from 6% at short range to 100% at long range. Spin–orbit coupling is only in the values that name it, which are single points with any moment along the normal. Each listed charge's lowest state in the main cell was tested by our DFT code's search for lower electronic states. A charged cell is corrected to a lone defect by our own form of the dielectric-slab correction (after Komsa and others, Phys. Rev. X 4, 031044), with r²SCAN+rVV10's static polarisabilities and the far atoms' potentials.", "lab_check_and_known_error": "This kind missed its lab check for levels, sites and ionisation energies, and passed it for the type of doping. The levels were measured by tunnelling in Mo and W dichalcogenides on substrates, while these sheets are free, and are themselves uncertain by 0.1 to 0.35 eV. With spin–orbit shifts added, HSE06's one-electron levels missed 21 measured depths by 0.30 eV on average (14% of the gap, against a mark of 10%), mostly by being shallower, and ordered 87% of clearly different pairs rightly. Its charge transition levels missed 12 by 0.29 eV (15%), the screened hybrid's by 0.27 (14%), and both ordered only 55% rightly. HSE06 had the measured type of doping in 24 of 26 cases, and the site, shape or spin in 10 of 14, some of them measured on thicker crystals, and two hosts' ionisation energies missed by 3% on average. Before doubtful measurements were set aside those were 25 of 29, 10 of 15 and, for three hosts, 6%. No formation energy was checked against a measurement. In r²SCAN+rVV10, and mostly in Mo and W dichalcogenides, a cell about twice as large moved formation energies and levels by 0.02 eV on average (under 1% of the mean energy or gap), though a shallow carrier's can move by 0.2. In that functional VASP repeated 49 formation energies to 0.02 eV on average (0.7% of their mean size), and 99 levels to under 0.01 eV (0.3% of the gap). In 59 cases from across this kind, a search with three times the starts found an HSE06 state that was over 0.1 eV lower (4% of a typical gap) at 10 of 195 charges, by up to 0.85 eV, though at none in a Mo or W dichalcogenide.", "definitions": "A defect counts as named while its guests stay near their sites and no other atom leaves its own by most of a bond. Other defects of the same atoms, such as swaps, weren't searched in full. Charge transition levels are thermodynamic, between the lowest shapes and spins found at each charge, and include the weakly screened energy of charging a sheet in vacuum. Of the band gaps, only the screened hybrid's and G₀W₀'s have that energy too, so a level just beyond another method's edge (a negative depth) can be inside a free sheet's gap. The screened hybrid's depths can be a few tenths of an eV too large, as its gap is mostly wider than G₀W₀'s and lacks spin–orbit coupling. A substrate or a dielectric would narrow the gap, and make donors and acceptors shallower. A carrier spreads over the cell if its mean weight on the outer half of the atoms is over 60% of that on all. A charge that is only such a carrier isn't counted, and a method that doesn't hold a charge has no value for its levels. A defect that is positive at mid-gap acts as a donor, and one that is negative as an acceptor, while a neutral one may still be a deep trap. There two charges are given where a level lies within 0.1 eV, and a neutral defect's spread carrier counts as given up. The screening length is 2π times the in-plane polarisability. One-electron levels are Kohn–Sham eigenvalues above that method's valence band, aligned by the far atoms with no charge correction. They're among the ten bands on either side of the last filled one, less those that spread over the cell. Without spin or spin–orbit coupling each holds two electrons. HSE06's solid reservoirs have r²SCAN+rVV10's cells, which are scaled to its own minimum unless they hold layers, chains or molecules. In a limit that is rich in one of the host's elements, the monolayer sets the other's, and no further compound is considered. A method in which the monolayer is unstable against its elements has no such limits. Heights count from the bent sheet, and nearest atoms are in Å from the defect's middle, with z along the normal. Moments are Hirshfeld's. A small v is a vacancy.", "notes": ["Al_W(+1) has another spin within 0.05 eV in HSE06, so its spin is undecided.", "Al_W(0) has another spin within 0.05 eV in HSE06, so its spin is undecided.", "Al_W(-1) has another spin within 0.05 eV in HSE06, so its spin is undecided.", "In r²SCAN+rVV10 the level to the charge +2 lies well inside the valence band, and isn't listed.", "In HSE06 the charge -2 is stable over less than 0.15 eV, which is within the method's error."], "host_values": {"lattice_constants_Å": {"HSE06": [3.287], "r²SCAN+rVV10": [3.299], "rev-vdW-DF2": [3.304]}, "bonds_in_HSE06_Å": {"W–Se": [2.52]}, "band_gap_eV": {"HSE06": 2.08, "screened hybrid": 2.58, "r²SCAN+rVV10": 1.7, "rev-vdW-DF2": 1.6, "r²SCAN+rVV10 with spin–orbit coupling": 1.41, "G₀W₀ from r²SCAN, on HSE06's structure": 2.35}, "valence_band_from_the_vacuum_eV": {"HSE06": -5.47, "screened hybrid": -5.77, "r²SCAN+rVV10": -5.34, "rev-vdW-DF2": -5.31, "r²SCAN+rVV10 with spin–orbit coupling": -5.09}, "static_screening_length_in_r²SCAN+rVV10_Å": 44.1, "formation_energy_eV_per_formula_unit": {"HSE06": -1.94, "r²SCAN+rVV10": -1.62, "rev-vdW-DF2": -1.48}}, "formation_energy_when_neutral_eV": {"from fcc Al and bcc W": {"HSE06": 2.59, "r²SCAN+rVV10": 2.35, "rev-vdW-DF2": 2.46}, "on the two limits": "They are lower bounds, since a guest's own compounds with the host's elements may form first, which can raise them by several eV.", "W-rich, with Al from fcc Al": {"HSE06": 2.59, "r²SCAN+rVV10": 2.35, "rev-vdW-DF2": 2.46}, "Se-rich, with Al from fcc Al": {"HSE06": 0.65, "r²SCAN+rVV10": 0.73, "rev-vdW-DF2": 0.98}}, "charge_with_the_Fermi_level_at_mid_gap": {"HSE06": "0 or -1", "screened hybrid": "0 or -1", "r²SCAN+rVV10": "0", "rev-vdW-DF2": "0 or -1"}, "charges_stable_within_the_gap": {"HSE06": [0, -1, -2], "screened hybrid": [1, 0, -1, -2]}, "charge_transition_levels": [{"transition": "(+1/0)", "from_the_vacuum_eV": {"HSE06": -5.48, "screened hybrid": -5.49, "r²SCAN+rVV10": -5.46, "rev-vdW-DF2": -5.41, "r²SCAN+rVV10 with spin–orbit coupling": -5.32}, "above_the_valence_band_eV": {"HSE06": -0.01, "screened hybrid": 0.27, "r²SCAN+rVV10": -0.12, "rev-vdW-DF2": -0.1, "r²SCAN+rVV10 with spin–orbit coupling": -0.23}, "below_the_conduction_band_eV": {"HSE06": 2.08, "screened hybrid": 2.3, "r²SCAN+rVV10": 1.82, "rev-vdW-DF2": 1.7, "r²SCAN+rVV10 with spin–orbit coupling": 1.64}}, {"transition": "(0/-1)", "from_the_vacuum_eV": {"HSE06": -4.37, "screened hybrid": -4.39, "r²SCAN+rVV10": -4.39, "rev-vdW-DF2": -4.47, "r²SCAN+rVV10 with spin–orbit coupling": -4.39}, "above_the_valence_band_eV": {"HSE06": 1.11, "screened hybrid": 1.38, "r²SCAN+rVV10": 0.95, "rev-vdW-DF2": 0.85, "r²SCAN+rVV10 with spin–orbit coupling": 0.7}, "below_the_conduction_band_eV": {"HSE06": 0.97, "screened hybrid": 1.2, "r²SCAN+rVV10": 0.75, "rev-vdW-DF2": 0.75, "r²SCAN+rVV10 with spin–orbit coupling": 0.71}}, {"transition": "(-1/-2)", "from_the_vacuum_eV": {"HSE06": -3.5, "screened hybrid": -3.52, "r²SCAN+rVV10": -3.55, "rev-vdW-DF2": -3.64, "r²SCAN+rVV10 with spin–orbit coupling": -3.53}, "above_the_valence_band_eV": {"HSE06": 1.97, "screened hybrid": 2.24, "r²SCAN+rVV10": 1.8, "rev-vdW-DF2": 1.68, "r²SCAN+rVV10 with spin–orbit coupling": 1.56}, "below_the_conduction_band_eV": {"HSE06": 0.11, "screened hybrid": 0.33, "r²SCAN+rVV10": -0.1, "rev-vdW-DF2": -0.08, "r²SCAN+rVV10 with spin–orbit coupling": -0.15}}], "agreement_of_the_methods": "HSE06, r²SCAN+rVV10 and rev-vdW-DF2 agree on the sign of the formation energy from the elements, and span 0.24 eV, or 9% of the largest. HSE06, screened hybrid, r²SCAN+rVV10 and rev-vdW-DF2 agree on its charge at mid-gap, though a level lies close to there. From the vacuum, the 4 functionals' (+1/0) levels span 0.08 eV, or 4% of HSE06's gap. From the vacuum, the 4 functionals' (0/-1) levels span 0.10 eV, or 5% of HSE06's gap. From the vacuum, the 4 functionals' (-1/-2) levels span 0.14 eV, or 7% of HSE06's gap.", "states": [{"charge": 1, "method": "HSE06", "net_spin_μB": 2, "structure": "One Al lies on a site of W, with 6 Se at 2.51 (×2) and 2.56 (×4) Å and 2 W at 3.37 Å.", "largest_moments_μB": ["W 0.38", "W 0.38", "W 0.36", "W 0.36", "Al 0.06"], "Bader_charges_e": ["Al +2.23"], "one_electron_levels_in_the_gap_eV": {"HSE06": ["0.01: up, filled, 67% on W, 31% on Se", "0.59: up, empty, 64% on W, 33% on Se", "1.78: up, empty, 74% on W, 26% on Se", "0.67: down, empty, 64% on W, 33% on Se", "0.90: down, empty, 65% on W, 32% on Se", "1.04: down, empty, 66% on W, 30% on Se"], "r²SCAN+rVV10 with spin–orbit coupling": ["0.14: empty", "0.27: empty", "0.41: empty", "0.47: empty", "1.18: empty"]}, "charge_correction_eV": 0.69, "nearest_atoms": ["Al 0.00 0.00 0.00", "Se 1.66 -0.96 1.63", "Se 1.66 -0.96 -1.63", "Se -1.72 -0.98 1.62", "Se -0.01 1.98 1.62", "Se -0.01 1.98 -1.62", "Se -1.72 -0.98 -1.62", "W 1.69 -2.91 0.00", "W 3.37 0.00 0.00", "W 1.68 2.97 0.00", "W -1.73 -2.94 0.00", "W -1.66 3.01 0.00", "W -3.44 -0.07 0.00"], "next_states_found": [{"higher_by_eV": {"HSE06": 0.02}, "net_spin_μB": 0, "structure": "One Al lies on a site of W, with 6 Se at 2.52 (×2) and 2.56 (×4) Å and 2 W at 3.37 Å. Its moments are opposed (a broken-symmetry state), so this isn't a true gap between multiplets."}, {"higher_by_eV": {"HSE06": 0.22}, "net_spin_μB": 0, "structure": "One Al lies 0.35 Å along the normal and 0.42 Å sideways from a site of W, with 5 Se at 2.41 (×2), 2.50 (×2) and 2.55 Å and 2 W at 3.00 Å. From it, that site's other neighbours are 1 Se at 3.37 Å."}]}, {"charge": 0, "method": "HSE06", "net_spin_μB": 3, "structure": "One Al lies on a site of W, with 6 Se at 2.54 Å and 4 W at 3.40 Å.", "largest_moments_μB": ["W 0.38", "W 0.38", "W 0.38", "W 0.38", "W 0.38", "W 0.38", "Al 0.08"], "Bader_charges_e": ["Al +2.25"], "one_electron_levels_in_the_gap_eV": {"HSE06": ["0.01: up, filled, 65% on W, 32% on Se", "0.15 (×2): up, filled, 66% on W, 32% on Se", "1.79: up, empty, 74% on W, 26% on Se", "1.07 (×2): down, empty, 63% on W, 34% on Se", "1.16: down, empty, 67% on W, 28% on Se"], "r²SCAN+rVV10 with spin–orbit coupling": ["0.12: filled", "0.39: empty", "0.54: empty", "0.58: empty", "1.23: empty"]}, "nearest_atoms": ["Al 0.00 0.00 0.00", "Se 1.69 -0.98 1.62", "Se 0.00 1.95 -1.62", "Se -1.69 -0.98 1.62", "Se -1.69 -0.98 -1.62", "Se 0.00 1.95 1.62", "Se 1.69 -0.98 -1.62", "W -1.67 2.95 0.00", "W -3.39 -0.03 0.00", "W 1.72 -2.93 0.00", "W 3.40 -0.03 0.00", "W 1.67 2.95 0.00", "W -1.72 -2.93 0.00"], "next_states_found": [{"higher_by_eV": {"HSE06": 0.04}, "net_spin_μB": 1, "structure": "One Al lies on a site of W, with 6 Se at 2.54 Å and 3 W at 3.39 Å. Its moments are opposed (a broken-symmetry state), so this isn't a true gap between multiplets."}]}, {"charge": -1, "method": "HSE06", "net_spin_μB": 2, "structure": "One Al lies 0.07 Å sideways from a site of W, with 6 Se at 2.50 (×4) and 2.59 (×2) Å and 4 W at 3.30 (×2) and 3.38 (×2) Å.", "largest_moments_μB": ["W 0.41", "W 0.41", "W 0.36", "W 0.36", "Al 0.05"], "Bader_charges_e": ["Al +2.26"], "one_electron_levels_in_the_gap_eV": {"HSE06": ["0.19: up, filled, 65% on W, 31% on Se", "0.29: up, filled, 64% on W, 34% on Se", "0.44: up, filled, 65% on W, 32% on Se", "1.93: up, empty, 70% on W, 29% on Se", "0.48: down, filled, 63% on W, 33% on Se", "1.25 (×2): down, empty, 64% on W, 32% on Se"], "r²SCAN+rVV10 with spin–orbit coupling": ["0.12: filled", "0.28 (×2): filled", "0.61: empty", "0.70: empty"]}, "charge_correction_eV": 0.77, "nearest_atoms": ["Al 0.00 0.00 0.00", "Se -1.67 -0.91 1.63", "Se -1.67 -0.91 -1.63", "Se 1.68 -0.90 1.62", "Se 1.68 -0.90 -1.63", "Se 0.01 2.03 -1.61", "Se 0.01 2.03 1.61", "W -1.64 -2.87 0.00", "W 1.64 -2.87 0.00", "W -3.38 0.02 0.00", "W 3.39 0.02 0.00", "W -1.66 3.04 0.00", "W 1.67 3.04 0.00"], "next_states_found": [{"higher_by_eV": {"HSE06": 0.02}, "net_spin_μB": 0, "structure": "One Al lies 0.06 Å sideways from a site of W, with 6 Se at 2.51 (×4) and 2.58 (×2) Å and 4 W at 3.31 (×2) and 3.38 (×2) Å. Its moments are opposed (a broken-symmetry state), so this isn't a true gap between multiplets."}, {"higher_by_eV": {"HSE06": 0.31}, "net_spin_μB": 0, "structure": "One Al lies on a site of W, with 6 Se at 2.46 (×2) and 2.57 (×4) Å and 4 W at 3.30 (×2) and 3.39 (×2) Å."}]}, {"charge": -2, "method": "HSE06", "net_spin_μB": 1, "structure": "One Al lies on a site of W, with 6 Se at 2.48 (×2) and 2.55 (×4) Å and 4 W at 3.33 (×2) and 3.38 (×2) Å.", "largest_moments_μB": ["W 0.39", "W 0.39"], "Bader_charges_e": ["Al +2.27"], "one_electron_levels_in_the_gap_eV": {"HSE06": ["0.40: up, filled, 63% on W, 34% on Se", "0.58: up, filled, 64% on W, 34% on Se", "0.67: up, filled, 64% on W, 33% on Se", "0.61: down, filled, 62% on W, 35% on Se", "0.67: down, filled, 65% on W, 32% on Se", "1.40: down, empty, 64% on W, 33% on Se"], "r²SCAN+rVV10 with spin–orbit coupling": ["0.18: filled", "0.36 (×2): filled", "0.49 (×2): filled", "0.79: empty"]}, "charge_correction_eV": 3.05, "nearest_atoms": ["Al 0.00 0.00 0.00", "Se 1.62 -0.93 1.63", "Se 1.62 -0.93 -1.63", "Se -1.72 -0.96 1.61", "Se -1.72 -0.96 -1.61", "Se -0.03 1.97 1.61", "Se -0.03 1.97 -1.61", "W 1.62 -2.90 0.00", "W 3.33 0.05 0.00", "W -1.71 -2.92 0.00", "W 1.68 2.94 0.00", "W -1.68 3.00 0.00", "W -3.44 -0.05 0.00"]}], "lowest_neutral_shapes_of_the_search": [{"method": "r²SCAN+rVV10, roughly, in the small cell", "above_the_lowest_eV": 0.0, "net_spin_μB": 3, "structure": "One Al lies on a site of W, with 6 Se at 2.54 Å and 4 W at 3.39 Å."}, {"method": "r²SCAN+rVV10, roughly, in the small cell", "above_the_lowest_eV": 0.23, "net_spin_μB": 1, "structure": "One Al lies 0.31 Å along the normal and 0.42 Å sideways from a site of W, with 5 Se at 2.42 (×2), 2.47 and 2.51 (×2) Å and 2 W at 2.98 and 3.02 Å. From it, that site's other neighbours are 1 Se at 3.31 Å."}], "run_times": ["r²SCAN+rVV10 single point in our DFT code (48 atoms): 18 s on 4 vCPUs (AMD EPYC).", "r²SCAN+rVV10 rough relaxations of the search, up to eight in turn, in our DFT code, 19 runs (48 atoms): 70 to 2,079 s each on 4 vCPUs (AMD EPYC, Intel Xeon).", "relaxations with a learned potential, and not DFT (48 atoms): 7 s on one shared H100.", "relaxations with the learned potential PET-MAD, and not DFT (48 atoms): 61 s on 16 vCPUs (Intel Xeon).", "r²SCAN+rVV10 single point in our DFT code, 6 runs (108 atoms): 36 to 116 s each on 16 vCPUs (AMD EPYC).", "r²SCAN+rVV10 relaxation in our DFT code, 9 runs (108 atoms): 79 to 409 s each on 16 vCPUs (AMD EPYC, Intel Xeon).", "HSE06 single point in our DFT code (108 atoms): 14 s on one H200.", "HSE06 relaxation in our DFT code, 4 runs (108 atoms): 231 to 435 s each on 16 vCPUs (AMD EPYC).", "HSE06 relaxation in our DFT code, 6 runs (108 atoms): 17 to 24 s each on one H200.", "HSE06 search for a lower electronic state in our DFT code, 4 runs (108 atoms): 37 to 53 s each on one H200.", "r²SCAN+rVV10 search for a lower electronic state in our DFT code, 6 runs (108 atoms): 294 to 3,038 s each on 16 vCPUs (AMD EPYC, Intel Xeon).", "screened hybrid single point in our DFT code (108 atoms): 24 s on one H100.", "screened hybrid single point with a search for a lower electronic state in our DFT code, 4 runs (108 atoms): 96 to 111 s each on one H200.", "rev-vdW-DF2 single point in our DFT code (108 atoms): 27 s on 16 vCPUs (AMD EPYC).", "rev-vdW-DF2 relaxation with a search for a lower electronic state in our DFT code, 4 runs (108 atoms): 188 to 265 s each on 16 vCPUs (AMD EPYC).", "r²SCAN+rVV10 spin–orbit single point in our DFT code (108 atoms): 14 s on one H100.", "r²SCAN+rVV10 spin–orbit single point with a search for a lower electronic state in our DFT code, 4 runs (108 atoms): 40 to 98 s each on one H200."]}